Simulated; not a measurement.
{"formula": "Sn2O(SO4)", "space_group": "P-42_1c", "property": "Bader charges", "method": {"name": "r²SCAN, with Bader's analysis of the density", "program": "our DFT code", "known_error": "In our tests on over 100 crystals, our DFT code's and VASP's mean charges of an element differed by 0.01 e in the median, and by about 0.3 e at most, in perchlorates, where our DFT code's match a calculation with all the electrons."}, "notes": ["Sites are numbered by element in the order of the structure's list, and are given only where an element's atoms differ by 0.05 e or more.", "A Bader charge is not an oxidation state: in a salt it's usually smaller, and in an alloy it also counts how the atoms share the space.", "Our own script averages the atoms' charges, and gives any maximum of the density on a bond between two like atoms of a non-metal or metalloid to those atoms.", "The values leave out spin–orbit coupling.", "The remaining notes are on the crystal's structure and ground state.", "The gap in r²SCAN is typically 20 to 30% too narrow, by our tests."], "caution": "The crystal's structure or ground state is in some doubt; see the notes after the results.", "structure": {"cell": {"a": 10.979, "c": 8.974}, "sites": [["Sn", "8e", 0.005, 0.1618, 0.1337], ["Sn", "8e", 0.0154, 0.2896, 0.757], ["S", "8e", 0.2072, 0.7925, 0.5078], ["O", "8e", 0.0169, 0.1266, 0.8881], ["O", "8e", 0.102, 0.8322, 0.5989], ["O", "8e", 0.1521, 0.321, 0.438], ["O", "8e", 0.1583, 0.7151, 0.0055], ["O", "8e", 0.1653, 0.1871, 0.65]], "relaxed_in": "r²SCAN", "starting_structure": "a calculated one from the Materials Project"}, "values": {"mean_charges_e": {"Sn": 1.49, "S": 4.06, "O": -1.41}, "charges_of_unlike_sites_e": {"O1": -1.33, "O2": -1.42, "O3": -1.44, "O4": -1.45, "O5": -1.42}, "mean_basin_volumes_Å3": {"Sn": 25.3, "S": 3.5, "O": 15.5}}, "ground_state": {"method": "r²SCAN", "program": "our DFT code", "energy_above_hull_meV_per_atom": 164, "magnetic_order": "none"}, "notes_on_the_results": {"notes": ["The basins leave out 3% of the cell, where the density is under 0.001 electrons per bohr³.", "The remaining notes are on the crystal's structure and ground state.", "Learned potentials relaxed some other structures of this formula and put them higher, and DFT didn't calculate them, so one may still be lower."]}, "run_times": {"this_property": ["Our DFT code, r²SCAN single point with Bader charges (64 atoms, 54 k-points): 91 s on 16 vCPUs (AMD EPYC)."]}}